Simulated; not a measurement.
{"formula": "LaIn3", "space_group": "Pm-3m", "property": "relaxed structure and ground state", "method": {"name": "vdW-DF2", "program": "VASP 6.6.1", "in_general": "The crystal is relaxed with density functional theory in VASP, a plane-wave PAW code, using vdW-DF2, a nonlocal van der Waals functional, with spin. DFT starts from a learned potential's guess (PET-MAD or PET-OMat) where that lies near the starting structure, and from the starting structure too where the guess goes far. A few collinear magnetic orders are tried wherever a moment survives, and the relaxation keeps the starting symmetry unless such an order lowers it. All this is at 0 K, for perfectly ordered crystals, without zero-point energy, spin–orbit coupling or a Hubbard U. VASP gives the energies, forces and stresses, and our own optimiser moves the atoms and the cell, with the stress corrected for the finite cutoff."}, "structure": {"cell": {"a": 4.979}, "sites": [["La", "1a", 0, 0, 0], ["In", "3c", 0, 0.5, 0.5]], "relaxed_in": "vdW-DF2", "starting_structure": "a calculated one from the Materials Project", "before_relaxation": {"space_group": "Pm-3m", "cell": {"a": 4.774}, "sites": [["La", "1a", 0, 0, 0], ["In", "3c", 0, 0.5, 0.5]]}}, "values": {"volume_Å3_per_atom": 30.86, "density_g_per_cm3": 6.5, "formation_energy_eV_per_atom": -0.393, "band_gap_eV": 0.0, "magnetic_order": "none"}, "notes_on_the_results": {"notes": ["Relaxed LaIn₃: space group Pm-3m, 4 atoms in the primitive cell, 30.86 Å³ per atom, 6.50 g/cm³", "Neighbours: La has 12 In at 3.52 Å [cuboctahedron]. In has 4 La at 3.52 Å and 8 In at 3.52 Å [cuboctahedron].", "Formation energy: −0.393 eV per atom, from double hcp La (space group P6_3/mmc) and tetragonal In (space group I4/mmm).", "Magnetism: no moments survive from a start with parallel spins.", "Band gap (vdW-DF2): none, so it is a metal. The density of states at the Fermi level, averaged over about 0.1 eV, is 0.69 per eV per atom."]}, "run_times": {"this_calculation": ["VASP, vdW-DF2 single point (4 atoms, 54 k-points, spin-polarised, light settings): 29 s on 16 vCPUs (AMD EPYC).", "The learned potential PET-OMat, finite-difference Hessian to precondition DFT's relaxation, 2 runs (4 atoms): 6 s each on 4 vCPUs (Intel Xeon).", "VASP, vdW-DF2 relaxation, 2 runs (4 atoms): 1.7 min (256 k-points, 4 steps) and 1.9 min (11×11×11 k-mesh, 3 steps) on 16 vCPUs.", "VASP, vdW-DF2 single point with band energies (4 atoms, 500 k-points, bands at 44 k-points): 44 s on 16 vCPUs (AMD EPYC).", "Together these used 78 vCPU-minutes."]}}